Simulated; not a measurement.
{"formula": "AgBi2F8", "space_group": "C2/m", "property": "a calculation that gave no result", "of": {"calculation": "magnetocrystalline anisotropy", "settings": {"functional": "r2SCAN", "self-consistent": false}}, "method": {"name": "magnetocrystalline anisotropy, for the crystal as relaxed in r²SCAN", "program": "dft"}, "notes": ["The remaining notes are on the crystal's structure and ground state.", "r²SCAN can choose the wrong magnetic order, or give one to a crystal that really has none."], "caution": "The crystal's structure or ground state is in some doubt; see the notes after the results.", "structure": {"cell": {"a": 7.076, "b": 10.214, "c": 4.457, "beta": 108.05}, "sites": [["Ag", "2a", 0, 0, 0], ["Bi", "4h", 0, 0.308, 0.5], ["F", "4g", 0, 0.2183, 0], ["F", "4i", 0.3151, 0, 0.1731], ["F", "8j", 0.1977, 0.1392, 0.6066]], "relaxed_in": "r²SCAN", "starting_structure": "a calculated one from the Alexandria database"}, "ground_state": {"method": "r²SCAN", "program": "dft", "energy_above_hull_meV_per_atom": 80, "magnetic_order": "antiferromagnetic"}, "notes_on_the_results": {"notes": ["The anisotropy is not settled, since second variation couldn't be solved, and self-consistent runs alone aren't made for an order of so low a symmetry. The finest k-mesh has 48 points, with a smearing of 0.05 eV.", "The remaining notes are on the crystal's structure and ground state.", "Without a U, the gap in r²SCAN of a compound with moments on an open d shell can be several times too narrow."]}, "run_times": {"this_calculation": ["r²SCAN single point with force-theorem magnetic anisotropy, stopped by an error (22 atoms, 48 k-points, spin-polarised): 38 s on 16 vCPUs (Intel Xeon).", "r²SCAN single point (22 atoms, 48 k-points, spin-polarised): 18 s on 16 vCPUs (Intel Xeon).", "pymatgen, Ewald sums of magnetic dipoles: 1 s on 4 vCPUs (AMD EPYC).", "Together these used 15 vCPU-minutes."]}}